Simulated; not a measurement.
{"formula": "Zn3P2", "space_group": "P4_2/nmc", "property": "the gap and the moments in a hybrid functional", "method": {"name": "a hybrid functional, starting from the crystal as relaxed in r²SCAN", "program": "dft", "settings": {"hybrid": "r2SCAN0"}, "run_in": "r²SCAN0", "as_run": ["The DFT code calculated the crystal as relaxed in r²SCAN, with no atom moved, in r²SCAN0, which has 25% exact exchange at every range, with the rest of exchange and correlation from r²SCAN."], "in_general": "Bands and any moments are made self-consistent in the hybrid from the ground state's magnetic order, with atoms held and without spin–orbit coupling. The less a crystal screens, the more exact exchange it needs. In our tests against 125 nonmagnetic solids' measured gaps, HSE06 was mostly nearer where PBE0 gave under 5 eV, which averaged 0.5 too wide. PBE0 was nearer above. Beyond 6.5 eV both fell short. The DFT code gives the levels and the moments, and our own scripts find the band edges among them."}, "notes": ["The DFT code calculated the crystal as relaxed in r²SCAN, with no atom moved, in r²SCAN0, which has 25% exact exchange at every range, with the rest of exchange and correlation from r²SCAN."], "structure": {"origin_choice": 2, "cell": {"a": 8.03, "c": 11.336}, "sites": [["Zn", "8g", 0.25, 0.0335, 0.1354], ["Zn", "8g", 0.25, 0.5029, 0.3972], ["Zn", "8g", 0.25, 0.5336, 0.8568], ["P", "4c", 0.75, 0.25, 0.0029], ["P", "4d", 0.25, 0.25, 0.4957], ["P", "8f", 0.0038, 0.9962, 0.25]], "relaxed_in": "r²SCAN", "starting_structure": "a measured one from the Crystallography Open Database"}, "values": {"band_gap_by_r²SCAN0_in_eV": 2.05}, "notes_on_the_results": {"notes": ["Band gap (r²SCAN0): 2.05 eV, direct, at Γ. r²SCAN's own gap is 0.68 eV, and direct."]}, "run_times": {"this_calculation": ["r²SCAN0 single point (40 atoms, 3×3×3 k-mesh): 2.8 min on 32 vCPUs (AMD EPYC).", "r²SCAN0 single point with band energies (40 atoms, 3×3×3 k-mesh, bands at 3 k-points): 3.3 min on 32 vCPUs (AMD EPYC).", "Together these used 3.2 vCPU-hours."]}}